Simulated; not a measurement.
{"series": "Capture at the (+1/0) level of Cl_O in β-Ga₂O₃, alone and with a neighbouring defect", "what_changes": "the neighbour", "about": "These values are gathered from the members' own records, and the series may have further members that aren't given here. A pair of members is compared in the methods that have both. The methods disagree on it if two put it in opposite orders, each by more than any stated margin, and it's otherwise too close to tell if one is within that margin. Signs are counted likewise. A percentage is null where the mean size is within the margin. Agreement between methods doesn't show that they're right.", "quantities": [{"quantity": "the level above the valence band, in eV", "methods_and_checks": ["DFT, in supercells of 120 to 224 sites, with the screened hybrid HSE06, r²SCAN with 1/ε∞ of exact exchange (DD-r²SCAN), the middle-range hybrid HISS and plain r²SCAN. Each has its own band edges and its own curves, along the line between the two charges' minima. A small v is a vacancy. HSE06's levels passed their lab check, missing 55 measured ones, mostly in Si, Ge and GaN, by 0.13 eV on average (10% of the gap), while HISS's and r²SCAN's failed it. HSE06's differences within a host missed by 0.14 eV, nearly their own mean size, its only three in oxides were about 0.4 eV too shallow, and no gate oxide or silicon nitride was checked."], "members": [{"member": "Cl_O–Li_Ga", "note": "It lies on site 1 of Ga's 2 kinds (4 O at a mean 1.84 Å in the crystal) and site 1 of O's 3 kinds (3 Ga at a mean 1.91 Å in the crystal). Its own record has further notes.", "HSE06": 1.04, "DD-r²SCAN": 1.82, "HISS": 1.63, "r²SCAN": 0.31}, {"member": "Be_Ga–Cl_O", "note": "It lies on site 1 of Ga's 2 kinds (4 O at a mean 1.84 Å in the crystal) and site 1 of O's 3 kinds (3 Ga at a mean 1.91 Å in the crystal). It's outside the gap in r²SCAN.", "HSE06": 0.57, "DD-r²SCAN": 1.29, "HISS": 1.09, "r²SCAN": -0.09}, {"member": "Cl_O–Mg_Ga", "note": "It lies on site 1 of O's 3 kinds (3 Ga at a mean 1.91 Å in the crystal) and site 2 of Ga's 2 kinds (6 O at a mean 2.00 Å in the crystal). It's outside the gap in r²SCAN.", "HSE06": 0.49, "DD-r²SCAN": 1.29, "HISS": 1.13, "r²SCAN": -0.09}, {"member": "Ca_Ga–Cl_O", "note": "It lies on site 1 of O's 3 kinds (3 Ga at a mean 1.91 Å in the crystal) and site 2 of Ga's 2 kinds (6 O at a mean 2.00 Å in the crystal). It's outside the gap in r²SCAN.", "HSE06": 0.49, "DD-r²SCAN": 1.29, "HISS": 1.12, "r²SCAN": -0.1}, {"member": "Cl_O–Fe_Ga", "note": "It lies on site 1 of O's 3 kinds (3 Ga at a mean 1.91 Å in the crystal) and site 2 of Ga's 2 kinds (6 O at a mean 2.00 Å in the crystal).", "HSE06": 3.01, "DD-r²SCAN": 3.79, "HISS": 3.31, "r²SCAN": 2.45}, {"member": "Cl_O–Zn_Ga", "note": "It lies on site 1 of Ga's 2 kinds (4 O at a mean 1.84 Å in the crystal) and site 1 of O's 3 kinds (3 Ga at a mean 1.91 Å in the crystal). It's outside the gap in r²SCAN.", "HSE06": 0.53, "DD-r²SCAN": 1.25, "HISS": 1.04, "r²SCAN": -0.04}, {"member": "Cl_O–Ge_Ga", "note": "It lies on site 1 of Ga's 2 kinds (4 O at a mean 1.84 Å in the crystal) and site 1 of O's 3 kinds (3 Ga at a mean 1.91 Å in the crystal). +1 is never the stable charge. Its own record has further notes. In Cl_O–Ge_Ga(0), Ge has left its site.", "HSE06": 3.66, "DD-r²SCAN": 4.5, "HISS": 4.41, "r²SCAN": 2.78}], "agreement": {"margin": 0.03, "all methods": {"on_each_member's_sign": {"agree": 3, "disagree": 4}, "on_each_pair's_order": {"agree": 15, "disagree": 4, "too_close_to_tell": 2}}, "DD-r²SCAN against HSE06": {"on_each_member's_sign": {"agree": 7, "disagree": 0}, "on_each_pair's_order": {"agree": 16, "disagree": 2, "too_close_to_tell": 3}, "mean_difference": 0.777, "mean_absolute_difference_as_percent_of_the_mean_size": 55.6, "mean_absolute_difference_in_changes_between_members_as_percent_of_their_mean_size": 3.6}, "HISS against HSE06": {"on_each_member's_sign": {"agree": 7, "disagree": 0}, "on_each_pair's_order": {"agree": 16, "disagree": 3, "too_close_to_tell": 2}, "mean_difference": 0.563, "mean_absolute_difference_as_percent_of_the_mean_size": 40.2, "mean_absolute_difference_in_changes_between_members_as_percent_of_their_mean_size": 11.4}, "r²SCAN against HSE06": {"on_each_member's_sign": {"agree": 3, "disagree": 4}, "on_each_pair's_order": {"agree": 17, "too_close_to_tell": 3}, "mean_difference": -0.653, "mean_absolute_difference_as_percent_of_the_mean_size": 46.7, "mean_absolute_difference_in_changes_between_members_as_percent_of_their_mean_size": 9.0}}}, {"quantity": "the mean of the two charges' relaxation energies, in eV", "methods_and_checks": ["DFT, in supercells of 120 to 224 sites, with the screened hybrid HSE06, r²SCAN with 1/ε∞ of exact exchange (DD-r²SCAN), the middle-range hybrid HISS and plain r²SCAN. Each has its own band edges and its own curves, along the line between the two charges' minima. A small v is a vacancy. These missed their lab check: 20 in HSE06, mostly in GaN, were too large by 0.17 eV on average (53% of their mean), as an offset and not a factor, though changes within a host were good to 28%."], "members": [{"member": "Cl_O–Li_Ga", "note": "It lies on site 1 of Ga's 2 kinds (4 O at a mean 1.84 Å in the crystal) and site 1 of O's 3 kinds (3 Ga at a mean 1.91 Å in the crystal). Its own record has further notes. r²SCAN's rests on an extended curve.", "HSE06": 1.19, "DD-r²SCAN": 1.35, "HISS": 1.41}, {"member": "Be_Ga–Cl_O", "note": "It lies on site 1 of Ga's 2 kinds (4 O at a mean 1.84 Å in the crystal) and site 1 of O's 3 kinds (3 Ga at a mean 1.91 Å in the crystal). HSE06's and r²SCAN's rest on an extended curve.", "HSE06": 1.26, "HISS": 1.49}, {"member": "Cl_O–Mg_Ga", "note": "It lies on site 1 of O's 3 kinds (3 Ga at a mean 1.91 Å in the crystal) and site 2 of Ga's 2 kinds (6 O at a mean 2.00 Å in the crystal). HSE06's and r²SCAN's rest on an extended curve.", "HSE06": 1.13, "DD-r²SCAN": 1.36, "HISS": 1.46, "r²SCAN": 0.37}, {"member": "Ca_Ga–Cl_O", "note": "It lies on site 1 of O's 3 kinds (3 Ga at a mean 1.91 Å in the crystal) and site 2 of Ga's 2 kinds (6 O at a mean 2.00 Å in the crystal). HSE06's and r²SCAN's rest on an extended curve.", "HSE06": 1.15, "DD-r²SCAN": 1.36, "HISS": 1.44, "r²SCAN": 0.36}, {"member": "Cl_O–Fe_Ga", "note": "It lies on site 1 of O's 3 kinds (3 Ga at a mean 1.91 Å in the crystal) and site 2 of Ga's 2 kinds (6 O at a mean 2.00 Å in the crystal). r²SCAN's rests on an extended curve.", "HSE06": 0.92, "HISS": 1.01, "r²SCAN": 0.78}, {"member": "Cl_O–Zn_Ga", "note": "It lies on site 1 of Ga's 2 kinds (4 O at a mean 1.84 Å in the crystal) and site 1 of O's 3 kinds (3 Ga at a mean 1.91 Å in the crystal). HSE06's and r²SCAN's rest on an extended curve.", "HSE06": 1.18, "DD-r²SCAN": 1.29, "HISS": 1.36, "r²SCAN": 0.41}, {"member": "Cl_O–Ge_Ga", "note": "It lies on site 1 of Ga's 2 kinds (4 O at a mean 1.84 Å in the crystal) and site 1 of O's 3 kinds (3 Ga at a mean 1.91 Å in the crystal). +1 is never the stable charge. Its own record has further notes. In Cl_O–Ge_Ga(0), Ge has left its site. HSE06's and r²SCAN's rest on an extended curve.", "DD-r²SCAN": 1.36, "HISS": 1.46, "r²SCAN": 1.03}]}, {"quantity": "the classical barrier to capturing an electron, in eV, where the level is in the gap and the curves give one under 2.5", "methods_and_checks": ["DFT, in supercells of 120 to 224 sites, with the screened hybrid HSE06, r²SCAN with 1/ε∞ of exact exchange (DD-r²SCAN), the middle-range hybrid HISS and plain r²SCAN. Each has its own band edges and its own curves, along the line between the two charges' minima. A small v is a vacancy. These missed their lab check: half of 16 in HSE06 were 0.12 to 2.3 eV where the measured activation energy is under 0.09, so a high one doesn't show that the real capture is slow."], "members": [{"member": "Cl_O–Li_Ga", "note": "It lies on site 1 of Ga's 2 kinds (4 O at a mean 1.84 Å in the crystal) and site 1 of O's 3 kinds (3 Ga at a mean 1.91 Å in the crystal). Its own record has further notes. HSE06's, DD-r²SCAN's, HISS's and r²SCAN's rest on an extended curve."}, {"member": "Be_Ga–Cl_O", "note": "It lies on site 1 of Ga's 2 kinds (4 O at a mean 1.84 Å in the crystal) and site 1 of O's 3 kinds (3 Ga at a mean 1.91 Å in the crystal)."}, {"member": "Cl_O–Mg_Ga", "note": "It lies on site 1 of O's 3 kinds (3 Ga at a mean 1.91 Å in the crystal) and site 2 of Ga's 2 kinds (6 O at a mean 2.00 Å in the crystal)."}, {"member": "Ca_Ga–Cl_O", "note": "It lies on site 1 of O's 3 kinds (3 Ga at a mean 1.91 Å in the crystal) and site 2 of Ga's 2 kinds (6 O at a mean 2.00 Å in the crystal)."}, {"member": "Cl_O–Fe_Ga", "note": "It lies on site 1 of O's 3 kinds (3 Ga at a mean 1.91 Å in the crystal) and site 2 of Ga's 2 kinds (6 O at a mean 2.00 Å in the crystal). r²SCAN's rests on an extended curve.", "HSE06": 0.02, "r²SCAN": 0.01}, {"member": "Cl_O–Zn_Ga", "note": "It lies on site 1 of Ga's 2 kinds (4 O at a mean 1.84 Å in the crystal) and site 1 of O's 3 kinds (3 Ga at a mean 1.91 Å in the crystal)."}, {"member": "Cl_O–Ge_Ga", "note": "It lies on site 1 of Ga's 2 kinds (4 O at a mean 1.84 Å in the crystal) and site 1 of O's 3 kinds (3 Ga at a mean 1.91 Å in the crystal). +1 is never the stable charge. Its own record has further notes. In Cl_O–Ge_Ga(0), Ge has left its site.", "HSE06": 0.08, "DD-r²SCAN": 0.01, "HISS": 0.04}]}, {"quantity": "the classical barrier to capturing a hole, in eV, where the level is in the gap and the curves give one under 2.5", "methods_and_checks": ["DFT, in supercells of 120 to 224 sites, with the screened hybrid HSE06, r²SCAN with 1/ε∞ of exact exchange (DD-r²SCAN), the middle-range hybrid HISS and plain r²SCAN. Each has its own band edges and its own curves, along the line between the two charges' minima. A small v is a vacancy. These missed their lab check: half of 16 in HSE06 were 0.12 to 2.3 eV where the measured activation energy is under 0.09, so a high one doesn't show that the real capture is slow."], "members": [{"member": "Cl_O–Li_Ga", "note": "It lies on site 1 of Ga's 2 kinds (4 O at a mean 1.84 Å in the crystal) and site 1 of O's 3 kinds (3 Ga at a mean 1.91 Å in the crystal). Its own record has further notes. DD-r²SCAN's, HISS's and r²SCAN's rest on an extended curve.", "HSE06": 0.0, "DD-r²SCAN": 0.07, "HISS": 0.02, "r²SCAN": 0.08}, {"member": "Be_Ga–Cl_O", "note": "It lies on site 1 of Ga's 2 kinds (4 O at a mean 1.84 Å in the crystal) and site 1 of O's 3 kinds (3 Ga at a mean 1.91 Å in the crystal). HSE06's, DD-r²SCAN's and HISS's rest on an extended curve.", "HSE06": 0.07, "DD-r²SCAN": 0.0, "HISS": 0.02}, {"member": "Cl_O–Mg_Ga", "note": "It lies on site 1 of O's 3 kinds (3 Ga at a mean 1.91 Å in the crystal) and site 2 of Ga's 2 kinds (6 O at a mean 2.00 Å in the crystal). HSE06's and DD-r²SCAN's rest on an extended curve.", "HSE06": 0.07, "DD-r²SCAN": 0.0, "HISS": 0.01}, {"member": "Ca_Ga–Cl_O", "note": "It lies on site 1 of O's 3 kinds (3 Ga at a mean 1.91 Å in the crystal) and site 2 of Ga's 2 kinds (6 O at a mean 2.00 Å in the crystal). HSE06's and DD-r²SCAN's rest on an extended curve.", "HSE06": 0.07, "DD-r²SCAN": 0.0, "HISS": 0.01}, {"member": "Cl_O–Fe_Ga", "note": "It lies on site 1 of O's 3 kinds (3 Ga at a mean 1.91 Å in the crystal) and site 2 of Ga's 2 kinds (6 O at a mean 2.00 Å in the crystal)."}, {"member": "Cl_O–Zn_Ga", "note": "It lies on site 1 of Ga's 2 kinds (4 O at a mean 1.84 Å in the crystal) and site 1 of O's 3 kinds (3 Ga at a mean 1.91 Å in the crystal). HSE06's and DD-r²SCAN's rest on an extended curve.", "HSE06": 0.06, "DD-r²SCAN": 0.0, "HISS": 0.01}, {"member": "Cl_O–Ge_Ga", "note": "It lies on site 1 of Ga's 2 kinds (4 O at a mean 1.84 Å in the crystal) and site 1 of O's 3 kinds (3 Ga at a mean 1.91 Å in the crystal). +1 is never the stable charge. Its own record has further notes. In Cl_O–Ge_Ga(0), Ge has left its site."}]}]}